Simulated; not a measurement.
{"formula": "Cu3NbTe4", "space_group": "P-43m", "property": "surface energy and band edges", "of": {"face": "(1 1 1)", "terminations": ["Nb, with Te at 0.76 Å beneath it as cut", "3 Cu, with 3 Te at 0.82 Å beneath it as cut"]}, "method": {"name": "r²SCAN+rVV10 on a slab, with HSE06 for the band edges that are marked so", "program": "dft", "known_error": "We haven't tested such a face's values against measurement."}, "notes": ["The slab's two sides differ, so its energy and stress are their means, and any pair of numbers is in the order of the terminations.", "The slab is bare and stoichiometric. A learned potential (PET-OMat) chose its cut and starting positions, from which r²SCAN+rVV10 relaxed it, with its middle held. A reconstruction may have been missed.", "The values leave out spin–orbit coupling.", "The remaining notes are on the crystal's structure and ground state.", "r²SCAN+rVV10 puts Cu's and Ag's filled d levels too high, so such a compound's gap is typically 0.6 to 1.1 eV too narrow, and can close."], "caution": "Some of these results are doubtful; see the notes after them.", "structure": {"cell": {"a": 5.906}, "sites": [["Cu", "3c", 0, 0.5, 0.5], ["Nb", "1b", 0.5, 0.5, 0.5], ["Te", "4e", 0.2408, 0.2408, 0.2408]], "relaxed_in": "r²SCAN+rVV10", "starting_structure": "a calculated one from the Materials Project", "slab": {"atoms": 40, "thickness_A": 17.0, "surface_cell": {"a": 8.35, "b": 8.35, "gamma": 60.0}}}, "values": {"mean_surface_energy_J_per_m2": 0.73, "ionisation_energy_eV": null, "electron_affinity_eV": null, "mean_tensile_surface_stress_averaged_over_directions_N_per_m": 0.2, "outer_atoms_move_out_from_slab_middle_A": [{"Nb": -0.02}, {"Cu": -0.43}]}, "ground_state": {"method": "r²SCAN+rVV10", "program": "dft", "energy_above_hull_meV_per_atom": 0, "magnetic_order": "none"}, "notes_on_the_results": {"notes": ["Once relaxed, the slab seems to have an electric field inside, which tilts its levels from one face to the other. So its levels are unreliable, and aren't given as values.", "Relaxing moves Te atoms by up to 1.3 Å, so the values are of a face that has rearranged, and may no longer end as it was cut.", "The slab has a gap of at most 0.2 eV, because its faces have states of their own or charge passes between them. Moments or a larger reconstruction could widen the gap and lower the energy.", "The cut breaks 5.0 Cu–Te (2.59 Å) and 1.7 Nb–Te (2.65 Å) bonds per nm², besides 5.0 Cu–Nb (2.95 Å) contacts, for the two new faces together."]}, "run_times": {"this_property": ["The learned potential PET-OMat, first guess at the structure, which DFT may not use (8 atoms): 9 s on 4 vCPUs (Intel Xeon).", "The learned potential PET-OMat, screening and relaxations of candidate slabs, 3 runs (at most 128 atoms): from 50 s (1 face) to 2.1 min (8 faces) on 16 vCPUs, summing to 4.0 min.", "r²SCAN+rVV10 single point, 12 runs: from 9 s (8 atoms, 80 k-points) to 9.8 min (40 atoms, 49 k-points, cell with vacuum) on 4 vCPUs, summing to 23 min.", "r²SCAN+rVV10 relaxation in a fixed cell, 2 runs (4 k-points, cell with vacuum, 5 steps): 1.9 min (64 atoms) and 2.4 min (48 atoms) on 4 vCPUs.", "r²SCAN+rVV10 single point with band energies (64 atoms, 9 k-points, bands at 10 k-points, cell with vacuum): 5 s on one H100 GPU.", "r²SCAN+rVV10 single point with band energies (8 atoms, 32 k-points, bands at 1 k-point): 3 s on 4 vCPUs (AMD EPYC 9R45).", "HSE06 single point with band energies (8 atoms, 5×5×5 k-mesh, bands at 5 k-points): 33 s on 16 vCPUs (AMD EPYC).", "r²SCAN+rVV10 single point with band energies (8 atoms, 5×5×5 k-mesh, bands at 1 k-point): 9 s on 4 vCPUs (AMD EPYC).", "r²SCAN+rVV10 single point with band energies, 2 runs (40 atoms, cell with vacuum): 79 s (49 k-points, bands at 7 k-points) and 1.9 min (12 k-points, bands at 29 k-points) on 16 vCPUs (AMD EPYC).", "r²SCAN+rVV10 single point, 3 runs (cell with vacuum): from 31 s (24 atoms, 6 k-points) to 41 s (48 atoms, 4 k-points) on 4 vCPUs (AMD EPYC), summing to 1.9 min.", "r²SCAN+rVV10 single point, 4 runs (cell with vacuum): from 22 s (24 atoms, 12 k-points) to 55 s (40 atoms, 49 k-points) on 16 vCPUs (AMD EPYC), summing to 2.3 min.", "HSE06 single point, 3 runs (cell with vacuum): from 80 s (24 atoms, 6 k-points) to 2.0 min (48 atoms, 4 k-points) on 16 vCPUs (AMD EPYC), summing to 5.1 min.", "r²SCAN+rVV10 relaxation in a fixed cell, 5 runs (cell with vacuum): from 18 s (24 atoms, 4 k-points, 5 steps) to 48 s (40 atoms, 25 k-points, 4 steps) on 16 vCPUs (AMD EPYC), summing to 2.5 min.", "Together these used 6.7 vCPU-hours and 5 s of an H100.", "These runs were for 4 cuts of its faces together."]}}